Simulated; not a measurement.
{"formula": "CrGe2F6", "space_group": "C2/c", "property": "orbital make-up of the electronic states", "method": {"name": "r²SCAN+U+rVV10 (U = 1 eV on Cr), with Löwdin's projections of the states", "program": "our DFT code", "known_error": "In our tests on eleven compounds of Cr to Ni, VASP's U, which acts on other orbitals than our DFT code's, gave the d states 1 to 9 points more of the valence edge, in one made the lowest empty state another band's, and moved the d states' centre up by up to 0.4 eV and the anion's p down by up to 0.6 in the five where those were compared, while another choice of orbitals often changes a share by 10 to 60% of itself."}, "notes": ["Our DFT code projects the states on free atoms' orbitals, made orthogonal by Löwdin's method, and our own script averages over energy, so counts and shares are approximate.", "A shell's centre is the mean energy of the middle 80% of its filled states, over all its element's atoms, and its marks are the means around their 10% and 90% points. Its count includes its share of the bonds, so a formally empty shell has one too.", "What a shell has below the lowest energy that is counted, as in the 2s bands of N, O and F, is left out, so its count can be short.", "Energies are from the valence-band top, and states are counted down to −12 eV, or −17 for Ge 4s. A shell may have gaps between its marks, so its centre is a mean and needn't be a level. Weight in a distant band can pull a mark far out, and the centre too.", "The U lowers the filled states of the shell that it acts on and raises the empty ones, so these figures depend on its size.", "The shares of the highest filled and the lowest empty state are means over any states that are degenerate with them. Those within 0.3 eV can differ, since a flatter band nearby can outweigh that state.", "The rest of the states lies in shells that aren't named, such as most elements' outer s, or in no orbital, as between the atoms. Most metals' empty p shells aren't projected on, so their neighbours' counts and shares take in part of that weight.", "The remaining notes are on the crystal's structure and ground state.", "In our tests on five chlorides and bromides, the gap in r²SCAN with a U was up to 1.5 eV too narrow. We have tested no fluoride, whose gap may be several eV too narrow.", "r²SCAN+U+rVV10 can choose the wrong magnetic order, or give one to a crystal that really has none."], "caution": "The crystal's structure or ground state is in some doubt; see the notes after the results.", "structure": {"cell": {"a": 10.128, "b": 12.084, "c": 5.522, "beta": 119.03}, "sites": [["Cr", "4e", 0, 0.0907, 0.25], ["Ge", "8f", 0.175, 0.3829, 0.6702], ["F", "8f", 0.1126, 0.0788, 0.0401], ["F", "8f", 0.1415, 0.4806, 0.0147], ["F", "8f", 0.2066, 0.1424, 0.5223]], "relaxed_in": "r²SCAN+U+rVV10 (U = 1 eV on Cr)", "starting_structure": "a calculated one from the Alexandria database"}, "values": {"filled_shells": {"Cr 3d": {"electrons_per_atom": 4.3, "centre_eV": -1.16, "lower_mark_eV": -5.8, "upper_mark_eV": -0.1}, "Ge 4s": {"electrons_per_atom": 1.7, "centre_eV": -5.08, "lower_mark_eV": -9.3, "upper_mark_eV": -1.6}, "Ge 4p": {"electrons_per_atom": 1.0, "centre_eV": -4.38, "lower_mark_eV": -6.8, "upper_mark_eV": -1.5}, "F 2p": {"electrons_per_atom": 5.6, "centre_eV": -5.32, "lower_mark_eV": -7.4, "upper_mark_eV": -3.6}}, "shares_within_0.3_eV_of_the_valence_band_top_percent": {"Cr 3d": 82, "F 2p": 11, "Ge 4p": 1, "Ge 4s": 1, "the rest": 4}, "shares_within_0.3_eV_of_the_conduction_band_bottom_percent": {"Cr 3d": 71, "Ge 4p": 11, "F 2p": 10, "the rest": 7}, "shares_of_the_highest_filled_state_percent": {"Cr 3d": 78, "F 2p": 15, "Ge 4s": 2, "Ge 4p": 1, "the rest": 2}, "shares_of_the_lowest_empty_state_percent": {"Cr 3d": 68, "Ge 4p": 14, "F 2p": 9, "the rest": 9}}, "ground_state": {"method": "r²SCAN+U+rVV10", "program": "our DFT code", "energy_above_hull_meV_per_atom": 202, "magnetic_order": "antiferromagnetic"}, "notes_on_the_results": {"notes": ["The remaining notes are on the crystal's structure and ground state.", "Another structure of this formula, one from Alexandria in space group P-1, lies 71 meV per atom below the crystal.", "The electrons with a U may settle in several states, and this is the lowest that a search found in this cell."]}, "run_times": {"this_property": ["Our DFT code, r²SCAN+U+rVV10 single point with density of states (36 atoms, 45 k-points, 350-point k-mesh for the density of states, spin-polarised): 7.3 min on 16 vCPUs (AMD EPYC)."]}}